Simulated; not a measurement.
{"formula": "SrAgTaS4", "space_group": "P2_1/m", "property": "electric field gradients and quadrupole couplings", "method": {"name": "r²SCAN+rVV10", "program": "dft", "known_error": "In our tests on 74 crystals, 83 quadrupole couplings of various elements lay typically 10% from the measured ones, and within 25% four times in five, though small ones can be far off."}, "notes": ["The gradients are for atoms at rest. Vzz is the tensor's principal value of largest size. A coupling is the size of eQVzz/h, for the isotope's tabulated quadrupole moment Q (Stone, IAEA, INDC(NDS)-0833, 2021). A site's number counts its element's sites in the structure's order.", "Spin–orbit coupling is left out, which can move the gradients at and beside Ta. In our tests it moved some heavy elements' by next to nothing, and Bi's in Bi₂Se₃ by over half.", "The remaining notes are on the crystal's structure and ground state.", "r²SCAN+rVV10 puts Cu's and Ag's filled d levels too high, so such a compound's gap is typically 0.6 to 1.1 eV too narrow, and can close."], "caution": "The crystal's structure or ground state is in some doubt; see the notes after the results.", "structure": {"cell": {"a": 6.23, "b": 7.042, "c": 7.95, "beta": 104.18}, "sites": [["Ag", "2e", 0.2306, 0.25, 0.3979], ["Sr", "2e", 0.2721, 0.25, 0.9317], ["Ta", "2e", 0.7242, 0.25, 0.3173], ["S", "2e", 0.8953, 0.25, 0.0951], ["S", "2e", 0.9538, 0.25, 0.5877], ["S", "4f", 0.4836, 0.0012, 0.2637]], "relaxed_in": "r²SCAN+rVV10", "starting_structure": "a calculated one from the Alexandria database"}, "values": {"sites": {"Ag": {"Vzz_1e21_V_per_m2": -7.27, "asymmetry": 0.38}, "Sr": {"Vzz_1e21_V_per_m2": -4.21, "asymmetry": 0.73, "isotope": "87Sr", "quadrupole_coupling_size_MHz": 31.0, "highest_NQR_line_MHz": 4.94}, "Ta": {"Vzz_1e21_V_per_m2": -16.4, "asymmetry": 0.36, "isotope": "181Ta", "quadrupole_coupling_size_MHz": 1257, "highest_NQR_line_MHz": 266}, "S1": {"Vzz_1e21_V_per_m2": 2.17, "asymmetry": 0.35, "Vzz_axis": "at 75° to its shortest bond (to Ta)", "isotope": "33S", "quadrupole_coupling_size_MHz": 3.65, "highest_NQR_line_MHz": 1.86}, "S2": {"Vzz_1e21_V_per_m2": 5.04, "asymmetry": 0.23, "Vzz_axis": "at 82° to its shortest bond (to Ta)", "isotope": "33S", "quadrupole_coupling_size_MHz": 8.46, "highest_NQR_line_MHz": 4.27}, "S3": {"Vzz_1e21_V_per_m2": 2.31, "asymmetry": 0.62, "Vzz_axis": "at 82° to its shortest bond (to Ta)", "isotope": "33S", "quadrupole_coupling_size_MHz": 3.87, "highest_NQR_line_MHz": 2.05}}}, "ground_state": {"method": "r²SCAN+rVV10", "program": "dft", "energy_above_hull_meV_per_atom": 74, "magnetic_order": "none"}, "notes_on_the_results": {"notes": ["By Löwdin's projections, S1's p orbital along the axis of Vzz holds 1.56 electrons, and the two across it 1.56 each on average; S2's p orbital along the axis of Vzz holds 1.53 electrons, and the two across it 1.58 each on average; S3's p orbital along the axis of Vzz holds 1.56 electrons, and the two across it 1.54 each on average. These counts move charge from anions to cations, so they compare only between sites with like neighbours, and to about 0.03 electron. In our tests an imbalance of under 0.2 electron followed the gradient poorly.", "The remaining notes are on the crystal's structure and ground state.", "The crystal's relaxation moved far from the starting structure."]}, "run_times": {"this_property": ["r²SCAN+rVV10 single point with electric field gradients (14 atoms, 120 k-points): 10 s on 16 vCPUs (AMD EPYC).", "r²SCAN+rVV10 single point (14 atoms, 120 k-points): 15 s on 16 vCPUs (AMD EPYC).", "Together these used 6.7 vCPU-minutes."]}}